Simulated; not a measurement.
{"formula": "Bi2Sn5S8", "space_group": "P-3m1", "property": "Seebeck coefficient against doping and temperature", "of": {"carriers": "electrons"}, "method": {"name": "Boltzmann equation at a constant relaxation time, on HSE06's bands with spin–orbit coupling, as our own script fitted them to its levels and r²SCAN's", "program": "The DFT code and BoltzTraP2 26.3.1", "known_error": "In our tests on five undoped semimetals at 300 K, it had the wrong sign in two, and missed the measured coefficients by 8 to 79 μV/K, while it gave another, Fe₂VAl, a false gap of about 1 eV. In later tests with the DFT code on ScAs and WSi₂, whose bands overlap by over 1 eV, it had the right signs, and missed their small coefficients by up to 7 μV/K. Our only test on a doped crystal whose bands overlap by over 0.1 eV in r²SCAN was Cu₃SbSe₄, which is really a semiconductor, and there it missed measured coefficients by up to 370 μV/K. Our checks add no k-points between the lines that a note describes, so a value can occasionally be off by several times what they show, above all where many bands cross near an edge, as in a supercell."}, "notes": ["Each mass is that of one parabolic band with as many electrons and the same conductivity or Seebeck coefficient. Those are of the electrons alone, and count the undoped crystal's own among them.", "The values without an axis are for grains of all orientations side by side.", "While one sign of carrier conducts, the coefficient depends on how the relaxation time changes with energy, and not on its length. The second set of values has scattering in proportion to the density of states, which in doped crystals missed measurements by more, nearly always falling short, and sometimes had the wrong sign. Among undoped semimetals it had the measured sign in CoSi, NbP, NbAs, TaAs and ScAs, but on r²SCAN's bands not in Fe₂VAl.", "Doping only moves the Fermi level in the static crystal's bands, which is crude at 10²¹ per cm³. Phonon drag and polarons are left out, and whether the crystal can be so doped or so heated isn't calculated."], "caution": "Some of these results are doubtful; see the notes after them.", "values": {"net_doping_per_cm3": [1e+18, 1e+19, 1e+20, 1e+21], "seebeck_coefficient_microvolt_per_K": {"300 K": [70, 61, -62, -21], "600 K": [73, 66, -31, -44], "900 K": [66, 60, -14, -64]}, "seebeck_coefficient_with_scattering_by_density_of_states_microvolt_per_K": {"300 K": [55, 49, -83, -12], "600 K": [20, 12, -66, -10], "900 K": [-1, -5, -46, -5]}, "seebeck_coefficient_by_axis_microvolt_per_K": {"a": {"300 K": [64, 50, -75, -21], "600 K": [69, 59, -44, -43], "900 K": [63, 56, -22, -63]}, "c": {"300 K": [95, 104, 184, -20], "600 K": [105, 111, 167, -56], "900 K": [98, 100, 111, null]}}, "conductivity_over_relaxation_time_1e18_per_ohm_m_s": {"300 K": [3.2, 3.0, 3.2, 41], "600 K": [5.2, 5.1, 4.9, 39], "900 K": [7.6, 7.4, 7.1, 37]}, "conductivity_over_relaxation_time_by_axis_1e18_per_ohm_m_s": {"a": {"300 K": [3.8, 3.6, 4.5, 59], "600 K": [6.9, 6.7, 6.9, 56], "900 K": [10, 10, 10, 53]}, "c": {"300 K": [2.0, 1.8, 0.49, 5.6], "600 K": [2.0, 1.9, 0.89, 5.5], "900 K": [1.9, 1.8, 1.2, 5.5]}}, "undoped_seebeck_coefficient_microvolt_per_K": {"300 K": 71, "600 K": 74, "900 K": 66}, "undoped_seebeck_coefficient_with_scattering_by_density_of_states_microvolt_per_K": {"300 K": 55, "600 K": 21, "900 K": 0}, "undoped_seebeck_coefficient_by_axis_microvolt_per_K": {"a": {"300 K": 65, "600 K": 70, "900 K": 64}, "c": {"300 K": 94, "600 K": 105, "900 K": 97}}, "undoped_conductivity_over_relaxation_time_1e18_per_ohm_m_s": {"300 K": 3.2, "600 K": 5.3, "900 K": 7.6}, "undoped_conductivity_over_relaxation_time_by_axis_1e18_per_ohm_m_s": {"a": {"300 K": 3.8, "600 K": 6.9, "900 K": 10}, "c": {"300 K": 2.0, "600 K": 2.0, "900 K": 1.9}}, "undoped_carriers_of_each_sign_per_cm3": {"300 K": 2.5e+19, "600 K": 5e+19, "900 K": 7.8e+19}, "fermi_level_above_the_conduction_band_bottom_eV": {"300 K": [0.05, 0.06, 0.12, 0.58], "600 K": [0.05, 0.06, 0.13, 0.58], "900 K": [0.06, 0.07, 0.13, 0.56]}, "conductivity_mass_in_electron_masses": {"300 K": [0.78, 0.82, 1.0, 0.68], "600 K": [0.89, 0.89, 0.89, 0.72], "900 K": [0.85, 0.85, 0.83, 0.76]}, "seebeck_mass_in_electron_masses": {"300 K": [0.52, 0.54, 0.79, 0.7], "600 K": [0.63, 0.63, 0.63, 0.73], "900 K": [0.62, 0.62, 0.61, 0.74]}, "highest_power_factor_over_relaxation_time_1e10_W_per_m_K2_s": {"300 K": 4.8, "600 K": 12, "900 K": 19}, "doping_at_that_power_factor_per_cm3": {"300 K": 6e+20, "600 K": 6e+20, "900 K": 7e+20}, "seebeck_coefficient_at_that_power_factor_microvolt_per_K": {"300 K": -43, "600 K": -67, "900 K": -85}, "overlap_of_these_bands_eV": 0.09}, "structure": {"cell": {"a": 4.063, "c": 26.067}, "sites": [["Bi", "2c", 0, 0, 0.3942], ["Sn", "1a", 0, 0, 0], ["Sn", "2d", "1/3", "2/3", 0.1293], ["Sn", "2d", "1/3", "2/3", 0.741], ["S", "2c", 0, 0, 0.1935], ["S", "2d", "1/3", "2/3", 0.3223], ["S", "2d", "1/3", "2/3", 0.5524], ["S", "2d", "1/3", "2/3", 0.9355]], "relaxed_in": "r²SCAN+rVV10", "starting_structure": "a calculated one, made by putting other elements into a structure from the Materials Project or the Crystallography Open Database and relaxing it with the learned potential PET-OMat"}, "ground_state": {"method": "r²SCAN+rVV10", "program": "dft", "energy_above_hull_meV_per_atom": 72, "magnetic_order": "none"}, "notes_on_the_results": {"notes": ["The bands are r²SCAN's, corrected by a fit to HSE06's own levels at 46 k-points. Near the edges the fit misses a point that is left out of it by about 8 meV, on average.", "The bands have an overlap of 0.09 eV, against an overlap of 0.14 eV in r²SCAN with spin–orbit coupling. A narrow gap or an overlap can change much with the method, and these results with it. HSE06 was made self-consistent on a thin k-mesh, which can widen a narrow gap by about 0.05 eV.", "The sums count the calculated bands' states within 1.2 eV of the band edges, with BoltzTraP2's limit on the Fermi function's argument (fd._FD_XMAX) set to 60. For the second set, our script finds the mean squared velocity at each energy in bins of 0.005 meV, on up to eight randomly shifted k-meshes.", "BoltzTraP2 interpolated the bands from 755 k-points that symmetry leaves distinct, and misses further points near the edges by about 1 meV. The crystal's lattice planes lie up to 26.1 Å apart, so each k-point near a band edge was put on a line of 16 across the zone, at right angles to those planes. As a check, the sums were repeated with lines of half as many, and with a Fourier series that is smoother from one line to the next, and on a coarser mesh of the interpolated bands, each time with other random shifts. That changes the given tables of Seebeck coefficients and conductivities by 5% or less, with a coefficient's size taken as at least 86 μV/K and at most 500. Any that it changes by over 5%, or doesn't give, is null, as is an axis's coefficient wherever its conductivity is. So is any mass or power factor that rests on one, or itself changes by over 10%, or whose best doping isn't settled.", "If the real crystal has a gap, even HSE06 may leave it too narrow or closed, since the structure was relaxed without one, which can move the bonds that set it.", "The undoped crystal's own electrons and holes change the coefficient by 10 μV/K or more up to 10²⁰ per cm³ at 300 K, up to 10²⁰ at 600 K and up to 10²⁰ at 900 K, and the second set's often at heavier doping and lower temperature too. Those values, of which some even have their sign reversed, hang on the overlap, and on giving electrons and holes the same relaxation time.", "The undoped values hang on the overlap, and the coefficient above all on the assumption that electrons and holes have the same relaxation time.", "The highest power factor is sought among the dopings of 10¹⁷ to 10²¹ per cm³ that give the coefficient the carriers' own sign, and leave the Fermi level within 0.5 eV of the overlap. At 300, 600 and 900 K its coefficient is under 100 μV/K in size, so the carriers' own conduction of heat would leave a poor thermoelectric.", "The remaining notes are on the crystal's structure and ground state.", "The ground state's bands, in r²SCAN+rVV10, touch or overlap only slightly, and that functional can close a real gap.", "Spin–orbit coupling takes the ground state's density of states at the Fermi level from 0.01 to 0.06 per eV per atom."]}, "run_times": {"this_property": ["r²SCAN single point (15 atoms, 36 k-points): 7 s on 4 vCPUs (Intel Xeon).", "r²SCAN single point (15 atoms, 288 k-points): 5 s on 16 vCPUs (AMD EPYC).", "r²SCAN single point with band energies, 2 runs (15 atoms, 144 k-points): 9 s (bands at 35 k-points) and 11 s (bands at 104 k-points) on 16 vCPUs (AMD EPYC).", "r²SCAN+SOC single point with band energies, 7 runs (15 atoms, 200 k-points): from 14 s (bands at 4 k-points) to 77 s (bands at 59 k-points) on 16 vCPUs, summing to 4.8 min.", "Gaussian-process model of a hybrid's correction to the bands, 4 runs: 1 s each on 4 vCPUs (Intel Xeon), summing to 4 s.", "HSE06+SOC single point with band energies, 4 runs (15 atoms, 16 k-points, light settings): from 78 s (bands at 9 k-points) to 1.9 min (bands at 12 k-points) on 32 vCPUs (AMD EPYC), summing to 6.6 min.", "r²SCAN+SOC single point with band energies, 7 runs (15 atoms, 200 k-points): from 54 s to 2.9 min (both of those: bands at 90 k-points) on 16 vCPUs (Intel Xeon), summing to 14 min.", "BoltzTraP2, band interpolation and Boltzmann transport, 4 runs (15 atoms, 7 bands): from 9 s (383 irreducible k-points) to 66 s (755 irreducible k-points) on 4 vCPUs (AMD EPYC), summing to 2.9 min.", "Together these used 9.0 vCPU-hours."]}}